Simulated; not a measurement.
{"formula": "Nd2Cu2O5", "space_group": "Pbam", "property": "phonon spectrum", "method": {"name": "harmonic phonons by finite displacements in r²SCAN", "program": "Our DFT code for the forces and phonopy 4.13 for the interpolation, with our own scripts for the force constants and sums", "known_error": "In our tests of r²SCAN on magnetic insulators, mostly with a U, the highest optical frequency at Γ, without any longitudinal shift, was typically 1% from the measured one and at worst 35% (17 crystals), and the entropy, which lacks the spins' part, up to 22% too low (4)."}, "notes": ["The force constants are from frozen waves at 8 distinct wavevectors, on a superlattice that is at least 7 Å across.", "The LO–TO splitting is from Born charges and ε∞ found by perturbation theory in our DFT code with PBEsol+U, on the crystal as relaxed in PBEsol+U, with a U of 7 eV on Cu, so the longitudinal modes and the highest frequency are less sure than the rest.", "The optical frequencies at Γ are without the shift of the longitudinal modes.", "On a superlattice under 10 Å across the displacements may be off by 5% or more, since it has few of the long waves on which they rest.", "The sums over the modes are given whether or not the crystal survives to each temperature, and leave out anharmonicity, thermal expansion and the spins' part.", "The sums also lack the part of the 4f electrons that are held in the core.", "An instability between the calculated wavevectors could be missed, as could a weak one to a uniform strain.", "The Debye temperature is that of a Debye spectrum with the same mean frequency, and can lie far from the usual one, which rests on the sound waves.", "The dispersion's lines are in the reciprocal axes of the conventional cell, and run from Γ up to the wave that doubles the primitive cell. A point with * is interpolated, which is least sure for the lowest branches, and can make a real mode imaginary. At ζ = 0 the longitudinal modes have their shift for that direction. On a superlattice under 10 Å across, a low mode with * can be off by half or more, as one was in our test of HfVGe.", "Wavevectors q are in the reciprocal axes of the conventional cell.", "Our tests of these vibrations against measurement had no crystal with a partly filled 4f shell in the core.", "The remaining notes are on the crystal's structure and ground state.", "Nd is calculated as trivalent, with its 4f electrons held in the core, so their moment and levels are left out. Its PAW file is pslibrary's, regenerated with an added f projector that was set by agreement with VASP.", "r²SCAN can choose the wrong magnetic order, or give one to a crystal that really has none."], "caution": "The crystal's structure or ground state is in some doubt; see the notes after the results.", "structure": {"cell": {"a": 5.667, "b": 10.08, "c": 3.769}, "sites": [["Nd", "4g", 0.1504, 0.1491, 0], ["Cu", "4h", 0.1902, 0.4053, 0.5], ["O", "2b", 0, 0, 0.5], ["O", "4g", 0.2231, 0.3998, 0], ["O", "4h", 0.0857, 0.7067, 0.5]], "relaxed_in": "r²SCAN", "starting_structure": "a calculated one from the Materials Project"}, "values": {"has_imaginary_modes": false, "highest_frequency_cm-1": 715, "optical_frequencies_at_gamma_cm-1": [66, 71, 76, 86, 103, 125, 138, 138, 139, 143, 154, 160, 160, 161, 171, 179, 190, 191, 196, 210, 214, 218, 225, 226, 267, 283, 305, 310, 320, 320, 323, 324, 332, 338, 358, 361, 380, 380, 388, 405, 422, 453, 478, 495, 541, 542, 551, 668, 669, 675, 675], "highest_longitudinal_frequency_at_gamma_cm-1": 715, "frequencies_at_zone_boundary_cm-1": {"q = (1/2, 0, 1/2)": [38, 38, 68, 68, 118, 118, 122, 122, 136, 136, 147, 147, 160, 160, 164, 164, 176, 176, 195, 195, 197, 197, 233, 233, 257, 257, 261, 261, 272, 272, 278, 278, 307, 307, 332, 332, 339, 339, 378, 378, 421, 421, 430, 430, 474, 474, 501, 501, 501, 501, 622, 622, 640, 640], "q = (1/2, 1/2, 1/2)": [38, 38, 60, 60, 119, 119, 126, 126, 132, 132, 142, 142, 166, 166, 168, 168, 170, 170, 196, 196, 211, 211, 235, 235, 246, 246, 248, 248, 283, 283, 289, 289, 302, 302, 330, 330, 340, 340, 374, 374, 421, 421, 433, 433, 474, 474, 499, 499, 501, 501, 622, 622, 640, 640], "q = (0, 1/2, 0)": [45, 45, 50, 50, 81, 81, 83, 83, 112, 112, 141, 141, 153, 153, 160, 160, 182, 182, 186, 186, 194, 194, 210, 210, 225, 225, 257, 257, 309, 309, 320, 320, 324, 324, 331, 331, 360, 360, 380, 380, 393, 393, 416, 416, 458, 458, 524, 524, 555, 555, 668, 668, 675, 675], "q = (1/2, 1/2, 0)": [53, 53, 80, 80, 84, 84, 92, 92, 122, 122, 124, 124, 151, 151, 161, 161, 166, 166, 174, 174, 181, 181, 216, 216, 219, 219, 278, 278, 290, 290, 306, 306, 311, 311, 324, 324, 351, 351, 386, 386, 403, 403, 429, 429, 492, 492, 536, 536, 539, 539, 671, 671, 674, 674], "q = (1/2, 0, 0)": [75, 75, 78, 78, 86, 86, 90, 90, 97, 97, 135, 135, 151, 151, 161, 161, 165, 165, 174, 174, 193, 193, 205, 205, 217, 217, 275, 275, 291, 291, 306, 306, 311, 311, 324, 324, 347, 347, 386, 386, 405, 405, 430, 430, 496, 496, 524, 524, 546, 546, 671, 671, 674, 674], "q = (0, 0, 1/2)": [77, 80, 92, 95, 112, 116, 124, 130, 141, 142, 146, 153, 154, 157, 160, 165, 169, 187, 193, 196, 202, 216, 223, 225, 245, 246, 252, 257, 277, 283, 283, 297, 304, 316, 326, 337, 337, 340, 367, 376, 410, 411, 427, 455, 458, 480, 486, 489, 494, 514, 616, 633, 637, 643], "q = (0, 1/2, 1/2)": [80, 80, 97, 97, 124, 124, 130, 130, 139, 139, 143, 143, 160, 160, 161, 161, 169, 169, 207, 207, 217, 217, 221, 221, 223, 223, 263, 263, 280, 280, 290, 290, 315, 315, 330, 330, 339, 339, 371, 371, 418, 418, 430, 430, 469, 469, 490, 490, 504, 504, 623, 623, 641, 641]}, "dispersion_cm-1": {"(ζ, 0, 0)": {"ζ = 0": [0, 0, 0, 66, 71, 76, 86, 103, 125, 138, 138, 143, 144, 154, 160, 160, 161, 171, 190, 191, 191, 196, 210, 218, 225, 226, 234, 267, 291, 305, 310, 320, 320, 323, 324, 332, 358, 361, 370, 380, 380, 405, 422, 444, 471, 478, 495, 541, 551, 575, 668, 669, 675, 675], "ζ = 1/4*": [45, 47, 58, 75, 76, 79, 90, 90, 114, 117, 135, 139, 156, 156, 156, 163, 166, 171, 176, 184, 185, 197, 203, 207, 220, 229, 252, 268, 288, 304, 307, 315, 318, 322, 324, 326, 350, 351, 383, 384, 388, 406, 427, 435, 479, 498, 501, 538, 545, 564, 669, 670, 674, 674], "ζ = 1/2": [75, 75, 78, 78, 86, 86, 90, 90, 97, 97, 135, 135, 151, 151, 161, 161, 165, 165, 174, 174, 193, 193, 205, 205, 217, 217, 275, 275, 291, 291, 306, 306, 311, 311, 324, 324, 347, 347, 386, 386, 405, 405, 430, 430, 496, 496, 524, 524, 546, 546, 671, 671, 674, 674]}, "(0, ζ, 0)": {"ζ = 0": [0, 0, 0, 66, 71, 76, 86, 103, 125, 138, 138, 139, 143, 160, 160, 161, 171, 171, 179, 191, 196, 201, 210, 214, 218, 225, 234, 283, 305, 310, 320, 320, 323, 324, 324, 338, 358, 361, 380, 380, 388, 399, 421, 422, 453, 478, 501, 542, 551, 559, 668, 669, 675, 675], "ζ = 1/4*": [23, 26, 43, 60, 67, 78, 85, 104, 114, 124, 139, 143, 146, 158, 160, 160, 175, 177, 185, 188, 193, 199, 210, 212, 221, 225, 241, 275, 307, 309, 320, 320, 323, 324, 325, 337, 358, 361, 380, 380, 389, 398, 418, 419, 454, 469, 510, 536, 553, 558, 668, 669, 675, 675], "ζ = 1/2": [45, 45, 50, 50, 81, 81, 83, 83, 112, 112, 141, 141, 153, 153, 160, 160, 182, 182, 186, 186, 194, 194, 210, 210, 225, 225, 257, 257, 309, 309, 320, 320, 324, 324, 331, 331, 360, 360, 380, 380, 393, 393, 416, 416, 458, 458, 524, 524, 555, 555, 668, 668, 675, 675]}, "(0, 0, ζ)": {"ζ = 0": [0, 0, 0, 66, 71, 76, 86, 103, 125, 138, 138, 139, 143, 154, 160, 160, 171, 179, 190, 191, 191, 196, 210, 214, 218, 225, 226, 267, 283, 305, 310, 320, 320, 324, 332, 338, 350, 358, 361, 380, 388, 405, 422, 435, 453, 478, 495, 541, 542, 551, 668, 669, 675, 715], "ζ = 1/4*": [63, 65, 76, 101, 108, 108, 119, 126, 129, 136, 140, 144, 151, 159, 163, 178, 185, 186, 187, 196, 210, 222, 227, 230, 237, 238, 241, 258, 260, 266, 267, 293, 295, 314, 318, 328, 331, 354, 366, 376, 396, 418, 446, 460, 463, 466, 474, 511, 521, 525, 656, 658, 664, 672], "ζ = 1/2": [77, 80, 92, 95, 112, 116, 124, 130, 141, 142, 146, 153, 154, 157, 160, 165, 169, 187, 193, 196, 202, 216, 223, 225, 245, 246, 252, 257, 277, 283, 283, 297, 304, 316, 326, 337, 337, 340, 367, 376, 410, 411, 427, 455, 458, 480, 486, 489, 494, 514, 616, 633, 637, 643]}}, "density_of_states": {"bin_width_cm-1": 40, "percent_of_modes": [0, 5, 8, 11, 12, 9, 8, 9, 7, 4, 6, 4, 6, 3, 0, 1, 6, 0]}, "mean_frequency_cm-1": 289, "mean_frequency_by_element_cm-1": {"Nd": 130, "Cu": 230, "O": 377}, "debye_temperature_of_the_mean_frequency_K": 555, "widest_gap_cm-1": 40, "branch_groups": [{"branches": 50, "range_cm-1": [0, 575], "kinetic_energy_percent": {"O": 53, "Nd": 24, "Cu": 23}}, {"branches": 4, "range_cm-1": [615, 715], "kinetic_energy_percent": {"O": 92}}], "zero_point_energy_meV_per_atom": 53.8, "vibrational_free_energy_meV_per_atom": {"50 K": 54, "100 K": 52, "200 K": 40, "298 K": 20, "600 K": -81, "1000 K": -271}, "vibrational_entropy_J_per_K_mol_atoms": {"50 K": 1.7, "100 K": 6.3, "200 K": 15.9, "298 K": 23.5, "600 K": 39.2, "1000 K": 51.6}, "isochoric_heat_capacity_J_per_K_mol_atoms": {"50 K": 3.8, "100 K": 10.0, "200 K": 17.4, "298 K": 20.7, "600 K": 23.7, "1000 K": 24.5}, "isochoric_specific_heat_at_298_K_J_per_g_K": 0.376, "mean_on_site_force_constant_N_per_m": {"Nd": 176, "Cu": 251, "O": 156}, "rms_displacement_along_one_axis_at_298_K_Å": {"Nd": 0.075, "Cu": 0.069, "O": 0.091}, "rms_displacement_along_one_axis_at_0_K_Å": {"Nd": 0.033, "Cu": 0.038, "O": 0.059}, "rms_displacement_by_axis_at_298_K_Å": {"Nd": {"a": 0.083, "b": 0.072, "c": 0.069}, "Cu": {"a": 0.074, "b": 0.075, "c": 0.056}, "O": {"a": 0.093, "b": 0.097, "c": 0.084}}}, "ground_state": {"method": "r²SCAN", "program": "our DFT code", "energy_above_hull_meV_per_atom": 31, "magnetic_order_without_4f_moments": "antiferromagnetic"}, "notes_on_the_results": {"notes": ["The zone's boundary is listed only where a wave doubles the cell. The softest mode there has 72% of its kinetic energy on Nd and 27% on O. O moves furthest.", "The forces are those of its calculated antiferromagnetic order at 0 K.", "The remaining notes are on the crystal's structure and ground state.", "Another structure of this formula, one from Alexandria in space group C2/m, lies 5 meV per atom below the crystal.", "Without a U, the gap in r²SCAN of a compound with moments on an open d shell can be several times too narrow."]}, "run_times": {"this_property": ["Our DFT code, r²SCAN single point, 79 runs (spin-polarised): from 52 s (36 atoms, 128 k-points) to 16 min (72 atoms, 64 k-points) on 16 vCPUs, summing to 6.1 h.", "Our DFT code, PBEsol+U single point, 2 runs (36 atoms, 24 k-points, spin-polarised): 40 s each on 4 vCPUs (AMD EPYC).", "Our DFT code, PBEsol+U single point (36 atoms, 90 k-points, spin-polarised): 36 s on 16 vCPUs (Intel Xeon).", "Our DFT code, PBEsol+U search for the lowest filling of the orbitals (36 atoms, 8 k-points, spin-polarised, light settings): 25 s on 4 vCPUs (AMD EPYC).", "Our DFT code, PBEsol+U relaxation (36 atoms, 24 k-points, spin-polarised, 8 steps): 1.7 min on 16 vCPUs (AMD EPYC).", "Our DFT code, PBEsol+U single point with band energies, 3 runs (36 atoms, 90 k-points, spin-polarised): from 35 s (bands at 24 k-points) to 52 s (bands at 57 k-points) on 16 vCPUs (AMD EPYC), summing to 2.0 min.", "Our DFT code, PBEsol+U DFPT permittivity and Born charges with their ground state (36 atoms, 48 k-points, 192-point k-mesh for the field's response in a reduced basis, spin-polarised): 13 min on 32 vCPUs (Intel Xeon).", "phonopy, phonon spectrum and thermal properties from given force constants (18 atoms): 4 s on 4 vCPUs (AMD EPYC).", "phonopy, phonon density of states from given force constants (18 atoms): 2 s on 4 vCPUs (AMD EPYC).", "phonopy, phonon dispersion from given force constants (18 atoms): 2 s on 4 vCPUs (AMD EPYC).", "Together these used 105 vCPU-hours."]}}